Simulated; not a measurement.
{"formula": "Sr2VN3", "space_group": "Cmcm", "property": "refractive index and optical absorption", "method": {"name": "r²SCAN by independent particles, moved to HSE06's gap, without excitons, local fields, phonons or spin–orbit coupling", "program": "dft", "known_error": "In our tests on 54 crystals with direct gaps over 1.2 eV, it missed the refractive index measured below the gap by 3% on average, while Abbe numbers were about a quarter too high, and absorption near the edge was often only half the measured."}, "notes": ["The onsets share the error of HSE06's gap. In our tests on 150 semiconductors to which it gave 1 to 4 eV, HSE06 missed the measured gap by 0.3 eV on average, and was up to about 1 eV too narrow in ionic ones.", "The remaining notes are on the crystal's structure and ground state.", "The gap in r²SCAN is typically 20 to 30% too narrow, by our tests."], "structure": {"cell": {"a": 11.397, "b": 6.269, "c": 5.662}, "sites": [["Sr", "8g", 0.15, 0.2712, 0.25], ["V", "4c", 0, 0.8166, 0.25], ["N", "4a", 0, 0, 0], ["N", "8g", 0.1337, 0.6712, 0.25]], "relaxed_in": "r²SCAN", "starting_structure": "a guess, made by putting other elements into a known structure and scaling its cell"}, "values": {"refractive_index_at_long_wavelengths": 2.52, "electronic_permittivity": 6.35, "refractive_index_at_589_nm": 2.86, "refractive_index_at_589_nm_by_polarisation": {"along a": 2.77, "along b": 2.79, "along c": 3.13}, "birefringence_at_long_wavelengths": 0.05, "birefringence_at_589_nm": 0.354, "abbe_number": null, "onset_of_direct_absorption_at_1_per_μm_eV": 1.92, "onset_above_band_gap_eV": 0.12, "onset_of_direct_absorption_at_10_per_μm_eV": 2.74, "direct_absorption_at_589_nm_per_μm": 9.4, "efficiency_of_an_ideal_solar_cell_0.5_μm_thick_by_direct_absorption_percent": 22.4}, "ground_state": {"method": "r²SCAN", "program": "dft", "energy_above_hull_meV_per_atom": 84, "magnetic_order": "none"}, "notes_on_the_results": {"notes": ["Every transition is moved up by 0.61 eV, which makes the least direct gap 1.92 eV, as in HSE06. The band gap in HSE06 is 1.79 eV, and without phonons nothing is absorbed between the two.", "The transition across r²SCAN's least direct gap, at Γ, is allowed: its Kane energy 2|p|²/m is 1.51 eV, as a mean over polarisations (0.00 along a, 0.00 along b and 4.5 along c).", "Some polarisation reaches 1 per μm at 1.92 eV, and at 2.48 eV all of them do, a spread of 0.57 eV. By axis, it is first reached at 2.03 eV along a, 2.48 eV along b and 1.92 eV along c.", "Up to 9 eV, the mean ε₂, smoothed by 0.1 eV, has 5 peaks, of which the lowest in energy and the most prominent are 2.1 at 2.2 eV, 6.6 at 3.7 eV, 5.6 at 5.2 eV and 7.5 at 6.9 eV.", "Light of 589 nm lies above the direct gap, so the index there is the real part of a complex one, which we haven't tested and which can change fast with the wavelength. The mean index doesn't rise from 656 nm to 486, where it is 2.95 and 2.82, so it has no Abbe number.", "Sunlight (AM1.5G) offers 19.9 mA/cm² above the band gap of 1.79 eV, of which a film 500 nm thick on a mirror, with no reflection at its front, absorbs 16.4 by direct transitions. With only the radiative loss of a perfect absorber with that gap, a film's efficiency would be 22.4%.", "The remaining notes are on the crystal's structure and ground state.", "The crystal's relaxation began in space group Cmc2_1 with 12 atoms in the primitive cell, and ended within 0.03 Å of the higher symmetry of space group Cmcm.", "The crystal lies 84 meV per atom above another structure of this formula, one from the Materials Project in space group C2/c."]}, "run_times": {"this_property": ["HSE06 single point with band energies (12 atoms, 90 k-points, bands at 6 k-points): 18 s on 16 vCPUs (AMD EPYC).", "r²SCAN single point with independent-particle optics (12 atoms, 96 k-points, 48-point k-mesh for the optics, 120 bands, k·p interpolation between the k-points): 28 s on 4 vCPUs (AMD EPYC).", "r²SCAN single point with independent-particle optics (12 atoms, 96 k-points, 1 k-point for the optics, 47 empty bands): 10 s on 4 vCPUs (AMD EPYC).", "Together these used 7.3 vCPU-minutes."]}}